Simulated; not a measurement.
{"formula": "RbMnF3", "space_group": "Pm-3m", "property": "the electronic and static permittivities, Born charges and optical vibrations at Γ", "method": {"name": "the dielectric response, starting from the crystal as relaxed in r²SCAN+U (U = 1.7 eV on Mn)", "program": "our DFT code", "run_in": "r²SCAN+U, with HSE06's ε∞", "as_run": ["Our DFT code calculated the vibrations at Γ and the Born charges in r²SCAN+U, from the forces and the Berry phases with atoms moved, for the relaxed crystal, in its magnetic order. Perturbation theory here doesn't take that functional with spin, so the electronic permittivity is HSE06's, on the same structure. In our tests HSE06's electronic permittivity was 5% below the measured one in MnO, and 7 to 25% below PBEsol+U's in four oxides."], "by_quantity": ["birefringence: HSE06, on the structure from r²SCAN+U, of the electrons alone, at long wavelengths; in size", "electronic permittivity: HSE06, on the structure from r²SCAN+U", "refractive index: HSE06, on the structure from r²SCAN+U, of the electrons alone, at long wavelengths"], "in_general": "Perturbation theory gives the electronic permittivity and, except in most magnets, the Born charges. Where it can't take the ground state's functional, another stands in. Harmonic vibrations give the ions' part. Against measurements, r²SCAN's electronic permittivity was typically 5% off (HSE06's 2%), at worst 31% high or 66% low, and the top frequency 3%. Across 120 crystals, r²SCAN's static permittivity was typically 4% off below 20, and 21% above. Our DFT code gives the electrons' response and force constants. A repeat uses VASP. Our own scripts take slopes where runs give only forces or Berry phases, impose symmetry and sum rules, find the modes, and apply Gonze and Lee's formulas."}, "notes": ["Our DFT code calculated the vibrations at Γ and the Born charges in r²SCAN+U, from the forces and the Berry phases with atoms moved, for the relaxed crystal, in its magnetic order. Perturbation theory here doesn't take that functional with spin, so the electronic permittivity is HSE06's, on the same structure. In our tests HSE06's electronic permittivity was 5% below the measured one in MnO, and 7 to 25% below PBEsol+U's in four oxides."], "structure": {"cell": {"a": 4.244}, "sites": [["Rb", "1a", 0, 0, 0], ["Mn", "1b", 0.5, 0.5, 0.5], ["F", "3c", 0, 0.5, 0.5]], "relaxed_in": "r²SCAN+U (U = 1.7 eV on Mn)", "starting_structure": "a calculated one from the Materials Project"}, "values": {"electronic_permittivity": "2.26 (in HSE06, on the structure from r²SCAN+U)", "static_permittivity": 7.9, "refractive_index": "1.503 (in HSE06, on the structure from r²SCAN+U)", "birefringence": "0 (in HSE06, on the structure from r²SCAN+U)", "lowest_optical_vibration_at_Γ_in_cm⁻¹": "107 (in r²SCAN+U)", "highest_vibration_at_Γ_without_the_longitudinal_shift_in_cm⁻¹": "380 (in r²SCAN+U)", "highest_vibration_at_Γ_with_the_longitudinal_shift_in_cm⁻¹": 466}, "notes_on_the_results": {"notes": ["Electronic permittivity ε∞, with the ions held: 2.26. Well below the gap and above the vibrations, the mean gives a refractive index of 1.503.", "Born charges in e, as means over directions: Rb +1.24, Mn +2.37, F −1.20 (principal values −1.74, −0.93 and −0.93).", "Static permittivity, with the ions free and the cell held: 7.86. Of the 5.60 that the ions add to the mean, 2.85 comes from the vibration at 187 cm⁻¹ (kinetic energy 63% F and 37% Mn), 1.94 from that at 107 cm⁻¹ (57% Rb, 23% F and 20% Mn) and 0.81 from that at 380 cm⁻¹ (85% F and 15% Mn). The polar vibrations' mean frequency, weighted by what each adds and taken over inverse squares, is 147 cm⁻¹.", "Optical vibrations at Γ, without the longitudinal shift, in cm⁻¹: 107* (×3), 146 (×3), 187* (×3), 380* (×3). Those marked * are infrared-active. The lowest one's kinetic energy is 57% Rb, 23% F and 20% Mn, and the highest one's 85% F and 15% Mn. With the field that a long polar wave brings, the highest frequency in any direction is 466 cm⁻¹, and that vibration's kinetic energy is 74% F and 25% Mn.", "For comparison, the crystal was relaxed again and calculated wholly in PBEsol, with a U of 3.9 eV on Mn. Its volume there is 0.2% smaller. That gives a mean electronic permittivity of 2.45 and a static one of 9.28, with the lowest vibration at 96 cm⁻¹."]}, "run_times": {"this_calculation": ["Our DFT code, r²SCAN+U finite-difference Γ-point phonons with their ground state (10 atoms, 4×4×4 k-mesh, spin-polarised): 71 s on 16 vCPUs (Intel Xeon).", "Our DFT code, r²SCAN+U single point with Berry-phase polarisation, 5 runs (10 atoms, 4×4×4 k-mesh, spin-polarised): 30 to 43 s each on 4 vCPUs, summing to 2.9 min.", "Our DFT code, HSE06 single point (10 atoms, 16 k-points, spin-polarised): 15 s on 16 vCPUs (AMD EPYC).", "Our DFT code, HSE06 DFPT permittivity and Born charges with their ground state (10 atoms, 16 k-points, spin-polarised): 33 s on 16 vCPUs (AMD EPYC).", "Our DFT code, PBEsol+U single point, 2 runs (10 atoms, spin-polarised): 3 s (4×4×4 k-mesh) and 8 s (7×7×7 k-mesh) on 4 vCPUs (AMD EPYC).", "Our DFT code, PBEsol+U relaxation (10 atoms, 4×4×4 k-mesh, spin-polarised, 4 steps): 10 s on 4 vCPUs (AMD EPYC).", "Our DFT code, PBEsol+U single point with band energies, 2 runs (10 atoms, 7×7×7 k-mesh, spin-polarised): 18 s (bands at 12 k-points) and 21 s (bands at 33 k-points) on 4 vCPUs (Intel Xeon).", "Our DFT code, PBEsol+U DFPT Γ-point phonons, permittivity and Born charges with their ground state (10 atoms, 4×4×4 k-mesh, spin-polarised): 2.5 min on 4 vCPUs (Intel Xeon).", "Together these used 57 vCPU-minutes."]}}